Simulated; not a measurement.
{"formula": "CsZnPO4", "space_group": "Pna2_1", "property": "spontaneous polarisation and its reversal", "method": {"name": "r²SCAN, by the Berry phase along a path from a relaxed non-polar structure, at 0 K", "program": "The DFT code, with our own scripts for that structure, the path, the branch and the barrier", "known_error": "In our tests on 22 ferroelectric phases, the polarisation at 0 K was typically 28% from the one measured at finite temperature and usually too high, by half or more in all five with barriers under 5 meV per atom. At worst it was 6.6 times the measured one in SrBi₂Ta₂O₉ and 3.5 times in Sn₂P₂S₆, or 1.9 and 2.3 times other published values, which we took up only after seeing those misses. No measurement tests the barrier or the field."}, "notes": ["The polarisation is the change from the reference, a non-polar structure halfway to the reversed crystal, on the one branch that the Berry phase follows over 7 points of a path from there to the crystal, which are interpolated and not relaxed. It is the charge that this route carries, and one that moves other atoms, or turns whole molecules, can give another size or the opposite sign.", "The reference was relaxed with its symmetry held, and is given with its own axes, origin and order of sites.", "The reference is the top of the path. Another route could be easier.", "The ideal field comes from the path's steepest slope of the energy against the polarisation, with the whole crystal turning over at once. Real crystals switch at far lower fields, by moving the walls between domains, if they don't break down first.", "Of six far references that were found, DFT was given only the one that a learned potential, PET-OMat, chose after relaxing each itself. No value here is the potential's.", "References were sought only in the crystal's primitive cell. An antipolar order that needs a larger cell wasn't tried, and could lie far lower, even below the crystal.", "The remaining notes are on the crystal's structure and ground state.", "The gap in r²SCAN is typically 20 to 30% too narrow, by our tests."], "caution": "Some of these results are doubtful; see the notes after them.", "values": {"spontaneous_polarisation_μC_per_cm2": 1.1, "switching_barrier_upper_bound_meV_per_atom": 12.8, "polar_well_depth_upper_bound_meV_per_atom": 12.8, "ideal_switching_field_upper_bound_MV_per_cm": 194, "its_components_along_the_axes_μC_per_cm2": {"c": -1.1}, "quanta_between_branches_μC_per_cm2": {"c": 18.4}, "shifts_along_the_polarisation_Å": {"Cs": 0.04, "Zn": 0.01, "P": 0.0, "O1": -0.01, "O2": -0.53, "O3": 0.32, "O4": 0.22}, "reference_band_gap_eV": 4.79, "reference_energy_above_the_crystal_meV_per_atom": 12.8, "reference_structure": {"space_group": "Pnma", "cell": {"a": 8.786, "b": 5.521, "c": 9.729}, "sites": [["Cs", "4c", 0.0018, 0.25, 0.2092], ["Zn", "4c", 0.3212, 0.25, 0.9204], ["P", "4c", 0.2116, 0.25, 0.5799], ["O", "4c", 0.0381, 0.25, 0.575], ["O", "4c", 0.2686, 0.25, 0.7283], ["O", "8d", 0.2243, 0.5243, 0.0058]]}}, "structure": {"cell": {"a": 9.387, "b": 9.269, "c": 5.406}, "sites": [["Cs", "4a", 0.0033, 0.2061, 0], ["Zn", "4a", 0.174, 0.5852, 0.0056], ["P", "4a", 0.1923, 0.4134, 0.5068], ["O", "4a", 0.0306, 0.3928, 0.5098], ["O", "4a", 0.2361, 0.7757, 0.105], ["O", "4a", 0.2362, 0.5411, 0.6743], ["O", "4a", 0.2449, 0.4447, 0.2411]], "relaxed_in": "r²SCAN", "starting_structure": "a calculated one from the Materials Project"}, "ground_state": {"method": "r²SCAN", "program": "dft", "energy_above_hull_meV_per_atom": 0, "magnetic_order": "none"}, "notes_on_the_results": {"notes": ["Those differ slightly, which adds to the error of any difference between the runs, and can by itself fail a check.", "The shifts of the crystal's sites run from the reference to the crystal, and are measured from the mean of the O atoms. The largest shift in any direction is 0.65 Å, of O.", "The path has a gap at every point that was calculated.", "The search went on to far references, which take a large shear, or a shift of over 1.2 Å for some atom or 0.56 Å as a root mean square. Their paths' values are printed only for comparison, since a real crystal may well not switch by so long a route.", "A far one, in space group Pmma, lies 581 meV per atom above the crystal. Its unrelaxed path's barrier is 656 meV per atom, and it carries 1.1 μC/cm²."]}, "run_times": {"this_property": ["r²SCAN relaxation, 7 runs (28 atoms): from 8 s (24 k-points, 2 steps) to 33 s (24 k-points, 15 steps) on 16 vCPUs (AMD EPYC), summing to 2.3 min.", "r²SCAN single point, 2 runs (28 atoms): 10 s (90 k-points) and 13 s (96 k-points) on 16 vCPUs (AMD EPYC).", "r²SCAN single point with band energies, 3 runs (28 atoms): from 10 s (48 k-points, bands at 6 k-points) to 29 s (48 k-points, bands at 108 k-points) on 16 vCPUs (AMD EPYC), summing to 56 s.", "r²SCAN single point with band energies (28 atoms, 24 k-points, bands at 11 k-points): 25 s on 4 vCPUs (AMD EPYC).", "r²SCAN single point with Berry-phase polarisation, 7 runs (28 atoms, 45 k-points): 24 to 35 s each on 4 vCPUs (AMD EPYC), summing to 3.7 min.", "r²SCAN single point with Berry-phase polarisation, 10 runs (28 atoms, 96 k-points): 20 to 28 s each on 16 vCPUs (AMD EPYC), summing to 3.9 min.", "The learned potential PET-OMat, screening of polarisation-switching paths (28 atoms, 6 paths): 38 s on 4 vCPUs (Intel Xeon).", "r²SCAN single point with Berry-phase polarisation (28 atoms, 96 k-points): 92 s on 16 vCPUs (AMD EPYC).", "Together these used 2.7 vCPU-hours."]}}